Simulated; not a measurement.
{"formula": "LaRh2Si2", "space_group": "P4/nmm", "property": "plasma frequency and Fermi velocity", "method": {"name": "r²SCAN", "program": "The DFT code and BoltzTraP2 26.3.1", "known_error": "In our tests on 28 metals, its plasma frequencies missed the measured ones by 13% in the median and were mostly too high, most of all in the magnets Fe and FeSn, at 1.7 and 2.6 times the measured."}, "notes": ["BoltzTraP2 interpolated the bands from 126 irreducible k-points. The sums over the Fermi surface are at 300 K, without spin–orbit coupling. The plasma frequency is Drude's, unscreened. All electrons are taken to have one mean free path λ, which isn't calculated. Correlations that make electrons heavier are left out."], "caution": "The crystal's structure or ground state is in some doubt; see the notes after the results.", "values": {"plasma_frequency_eV": 4.06, "rms_fermi_velocity_1e5_m_per_s": 4.21, "resistivity_times_mean_free_path_1e-16_ohm_m2": 13.7, "lowest_plasma_frequency_eV": 2.06, "highest_plasma_frequency_eV": 4.75, "resistivity_times_mean_free_path_along_best_axis_1e-16_ohm_m2": 10.2, "resistivity_times_mean_free_path_along_worst_axis_1e-16_ohm_m2": 45.3}, "structure": {"origin_choice": 2, "cell": {"a": 4.205, "c": 9.926}, "sites": [["La", "2c", 0.25, 0.25, 0.2566], ["Rh", "2a", 0.75, 0.25, 0], ["Rh", "2c", 0.25, 0.25, 0.6254], ["Si", "2b", 0.75, 0.25, 0.5], ["Si", "2c", 0.25, 0.25, 0.8749]], "relaxed_in": "r²SCAN", "starting_structure": "a calculated one from the Alexandria database"}, "ground_state": {"method": "r²SCAN", "program": "dft", "energy_above_hull_meV_per_atom": 46, "magnetic_order": "none"}, "notes_on_the_results": {"notes": ["The plasma frequency is 4.75 eV in the ab plane and 2.06 along c, with a root mean square of 4.06. On their own k-mesh, these sums have 0.62 states per eV and atom at the Fermi level.", "The resistivity times λ is 10.2 × 10⁻¹⁶ Ω m² in the ab plane and 45.3 along c, with a harmonic mean of 13.7.", "The remaining notes are on the crystal's structure and ground state.", "The crystal lies 46 meV per atom above another structure of this formula, one from the Materials Project in space group I4/mmm."]}, "run_times": {"this_property": ["r²SCAN single point with band energies (10 atoms, 256 k-points, bands at 56 k-points): 16 s on 4 vCPUs (Intel Xeon).", "r²SCAN single point with band energies, 2 runs (10 atoms, 256 k-points): 8 s (bands at 126 k-points) and 12 s (bands at 320 k-points) on 16 vCPUs.", "BoltzTraP2, band interpolation and Boltzmann transport, 2 runs (10 atoms, 7 bands): 3 s (56 irreducible k-points) and 3 s (126 irreducible k-points) on 4 vCPUs (Intel Xeon).", "Together these used 6.8 vCPU-minutes."]}}